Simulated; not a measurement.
{"material": "amorphous SiO₂/largely crystalline HfO₂ with an oxide layer of 50% Ge and 50% Nb", "family": "dipole layers between amorphous silica and largely crystalline hafnia", "design": {"dopant": "Nb", "codopant": "Ge", "share": 50}, "added_cations_1e14_per_cm2": {"Ge": 3.63, "Nb": 3.63}, "method": "Learned potentials made this structure. NEP89 quenched the two films, and PET-MAD relaxed them, and then, with every mass set to 25 u, melted the middle of the stack at 5000 K, held it at 3200 K for 4.5 ps, cooled it to 1400 K in 9 ps and then to 100 K, and relaxed it. r²SCAN at 500 eV (PAW, Γ point, dipole correction) then relaxed it for up to 12 steps, towards 0.12 eV/Å. Atoms tagged 0 stayed where the potentials put them, and those tagged 2 moved as one body. The undoped stacks' and crystalline oxides' values were calculated beforehand in the DFT code, with the same PAW files. A threshold shift is the vacuum step of a blank, which is the same stack with a layer of HfO₂, less this stack's.", "check_against_measurements": "This method missed its check: for six elements, differences between mean shifts were 0.32 V off, where 0.25 was allowed and predicting no change gives 0.44. That supports a large change's direction, and not its size. The other quantities are unchecked. No measured shift was compared for Ge. No measured shift was compared for Nb.", "limits": "There is no silicon channel, gate metal or fixed charge, and the layer was put at the interface by hand. The potentials have no explicit long-range electrostatics. PET-MAD's energies favour large dipoles more than r²SCAN's do, so it probably exaggerates differences between layers. The slab's free faces can set its gap. The melt's height is fixed by an assumed volume for each oxide, which the added thickness mostly repeats.", "note": "This is one small glass. Its step scatters from glass to glass by 0.6 to 1.2 V, depending on the layer, so only the mean of many is a prediction. A state's shares are as the DFT code divides it among the atoms, and another division would give other shares.", "zero_of_the_shifts": "The blank only adds HfO₂ to HfO₂, which should shift nothing, yet its vacuum step lies 0.26 ± 0.05 V from that of the stack with no layer, for an unknown cause. So the zero of these shifts is unsure by about that much, and those from the blank were mostly more negative than the measured ones. This layer's mean shift is negative from the blank and positive from the stack with no layer, so the calculation doesn't show which way it moves a threshold.", "threshold_shift_of_all_cells_V": {"mean": -0.135, "standard_error": 0.064, "cells": 125, "mean_from_the_stack_with_no_layer": 0.124}, "r2SCAN": {"vacuum_step_hafnia_less_silica_eV": -1.503, "slab_gap_eV": 3.448, "highest_filled_state_shares": {"O": 0.95, "Si": 0.0, "Hf": 0.04, "Ge": 0.0, "Nb": 0.0}, "lowest_empty_state_shares": {"O": 0.31, "Si": 0.01, "Hf": 0.04, "Ge": 0.0, "Nb": 0.64}, "threshold_shift_V": -0.337, "largest_force_left_eV_per_angstrom": 0.103, "dopants": {"Ge": {"effective_coordination_number": 3.96, "oxygen_bond_angstrom": 1.755, "share_of_its_oxygens_on_Si": 0.33, "share_of_its_oxygens_on_Hf": 0.53}, "Nb": {"effective_coordination_number": 4.51, "oxygen_bond_angstrom": 1.901, "share_of_its_oxygens_on_Si": 0.22, "share_of_its_oxygens_on_Hf": 0.67}}, "Si_O_Si_bridges": 43, "oxygens_on_one_Si": 10, "O_O_bonds": 0}, "structure_from_the_learned_potentials": {"cell_angstrom": [10.5, 10.5, 30.0], "elements": "O Si O Si O O Si Si O Si O Si O O O O Si O O O O Si Si O O O Si O O O O O Si O O O O Si O O O O Si O O Si Si Si O O O Si O O Si O O O O O O Si Si O O O O O Si Si Si Si O Hf O O Hf O O O Hf Hf O O O Hf O Hf O Hf O O Hf O O O O Hf O O O O O Hf Hf O O Hf Hf O O Hf Hf O Hf O O Hf O O O O O O O O Hf O Hf O Hf O O O O O O Hf O O O Hf Hf Hf O O O O O Ge O O O Ge O O O O O O Nb O Ge O Nb O Nb Ge Nb O", "tags": "00111000011111000101011110011001010101110110101111110011011000000000001111222222211212111121222212111111212122222222212111122221112212121111211111111111111111111111111111", "positions_angstrom": [[10.264, 2.8, 5.638], [2.263, 7.018, 7.182], [5.764, 5.048, 12.494], [5.887, 9.158, 12.352], [0.509, 8.696, 11.204], [3.798, 2.827, 8.427], [10.419, 5.594, 7.677], [8.931, 3.667, 6.146], [3.517, 6.931, 6.179], [5.524, 6.151, 11.358], [5.758, 2.026, 10.03], [4.105, 2.204, 9.883], [0.801, 2.7, 12.017], [3.908, 0.564, 9.978], [2.628, 7.058, 8.762], [5.298, 7.05, 8.003], [6.586, 6.3, 8.595], [6.984, 9.488, 13.479], [7.691, 7.498, 8.66], [9.22, 6.903, 10.827], [1.378, 5.684, 6.999], [7.999, 8.696, 14.425], [2.933, 9.523, 12.442], [9.186, 2.628, 10.187], [9.213, 9.257, 9.499], [4.754, 1.205, 6.485], [3.985, 2.627, 6.822], [6.264, 10.025, 11.039], [9.706, 7.59, 18.572], [5.816, 10.239, 8.456], [1.142, 0.468, 6.268], [4.466, 9.607, 12.96], [9.658, 3.0, 8.708], [2.342, 10.315, 18.977], [2.437, 2.69, 6.274], [3.246, 2.852, 11.078], [10.167, 6.987, 8.454], [0.163, 7.13, 11.563], [4.612, 4.398, 14.774], [3.028, 8.51, 11.14], [7.506, 3.908, 5.36], [1.439, 6.348, 10.961], [5.55, 0.383, 9.904], [3.308, 9.922, 7.578], [0.074, 0.625, 10.798], [5.055, 7.336, 6.415], [0.153, 9.77, 10.013], [9.058, 7.661, 9.396], [6.434, 5.741, 10.091], [8.903, 1.632, 12.591], [5.907, 7.602, 11.938], [5.969, 4.267, 13.864], [1.452, 8.335, 6.674], [1.031, 9.946, 8.674], [2.779, 7.063, 10.386], [0.623, 5.29, 17.6], [5.306, 8.948, 6.192], [4.006, 6.12, 10.827], [6.539, 2.759, 13.626], [5.923, 6.235, 5.55], [10.247, 4.506, 8.86], [1.723, 9.815, 7.252], [6.281, 4.722, 6.121], [6.855, 5.044, 7.61], [4.933, 3.802, 6.193], [8.547, 2.899, 7.529], [9.44, 5.187, 6.456], [0.447, 2.175, 8.123], [0.943, 2.064, 6.553], [4.836, 10.209, 7.15], [2.32, 2.161, 12.244], [9.975, 1.95, 11.436], [7.871, 2.401, 20.091], [2.332, 6.541, 20.476], [0.619, 6.393, 24.577], [0.614, 8.835, 24.638], [9.368, 2.447, 24.215], [2.364, 6.442, 22.618], [4.114, 6.392, 24.575], [2.366, 1.195, 22.634], [2.364, 7.688, 24.207], [4.242, 4.057, 19.233], [3.848, 9.395, 17.066], [9.365, 9.167, 22.825], [5.151, 5.902, 18.698], [5.867, 2.447, 24.216], [4.142, 0.28, 21.005], [5.967, 1.098, 20.517], [8.913, 2.328, 15.325], [2.29, 1.156, 20.553], [5.862, 6.446, 22.617], [2.387, 4.807, 19.339], [0.618, 5.03, 23.1], [2.365, 3.913, 22.818], [7.616, 8.835, 24.64], [0.616, 3.592, 24.634], [7.663, 0.094, 21.033], [9.365, 7.691, 24.208], [0.658, 2.45, 20.585], [7.763, 6.37, 17.158], [2.164, 7.512, 18.581], [5.309, 7.084, 16.44], [0.617, 10.302, 16.809], [0.526, 3.98, 19.233], [4.116, 10.282, 23.116], [4.126, 4.036, 17.104], [9.368, 6.443, 22.621], [0.015, 1.792, 16.332], [7.617, 10.283, 23.118], [5.867, 3.918, 22.821], [7.617, 1.15, 24.593], [2.366, 2.445, 24.216], [0.616, 10.282, 23.117], [9.369, 3.913, 22.816], [7.619, 5.029, 23.097], [0.619, 1.148, 24.593], [4.114, 8.833, 24.636], [9.42, 1.085, 20.409], [4.117, 1.147, 24.592], [2.423, 0.543, 12.194], [9.658, 5.349, 15.414], [0.753, 0.834, 14.585], [0.684, 10.414, 20.939], [5.867, 9.171, 22.828], [7.619, 3.592, 24.631], [5.866, 1.199, 22.634], [5.865, 7.689, 24.207], [4.159, 5.338, 20.998], [9.399, 6.735, 20.468], [0.383, 7.797, 16.061], [4.115, 5.029, 23.099], [2.365, 9.168, 22.825], [4.089, 7.803, 20.23], [9.367, 1.194, 22.635], [0.544, 5.304, 20.941], [7.614, 6.395, 24.571], [10.18, 2.463, 18.172], [4.094, 7.743, 18.142], [7.679, 7.628, 20.704], [7.188, 5.104, 20.839], [4.115, 3.59, 24.632], [5.882, 5.108, 16.655], [0.606, 9.13, 19.01], [5.882, 6.824, 20.525], [3.767, 1.45, 16.096], [0.631, 7.837, 20.644], [3.072, 2.217, 18.937], [9.474, 9.332, 14.228], [9.531, 10.298, 18.984], [8.308, 2.771, 13.76], [7.961, 7.137, 14.012], [9.147, 4.909, 19.264], [2.883, 2.707, 13.674], [9.118, 5.821, 13.851], [5.262, 2.904, 20.409], [7.597, 8.949, 16.002], [6.61, 3.878, 18.122], [5.431, 0.71, 18.536], [8.777, 4.332, 13.005], [6.973, 4.882, 14.988], [3.779, 0.59, 17.82], [10.466, 6.674, 13.09], [6.839, 7.866, 17.127], [6.1, 8.374, 18.622], [0.688, 9.547, 14.962], [2.036, 8.97, 13.714], [3.232, 3.116, 15.501], [7.621, 4.013, 19.524], [9.953, 6.461, 16.935], [1.498, 3.168, 16.076]]}, "structure_after_r2SCAN": {"cell_angstrom": [10.5, 10.5, 30.0], "elements": "O Si O Si O O Si Si O Si O Si O O O O Si O O O O Si Si O O O Si O O O O O Si O O O O Si O O O O Si O O Si Si Si O O O Si O O Si O O O O O O Si Si O O O O O Si Si Si Si O Hf O O Hf O O O Hf Hf O O O Hf O Hf O Hf O O Hf O O O O Hf O O O O O Hf Hf O O Hf Hf O O Hf Hf O Hf O O Hf O O O O O O O O Hf O Hf O Hf O O O O O O Hf O O O Hf Hf Hf O O O O O Ge O O O Ge O O O O O O Nb O Ge O Nb O Nb Ge Nb O", "tags": "00111000011111000101011110011001010101110110101111110011011000000000001111222222211212111121222212111111212122222222212111122221112212121111211111111111111111111111111111", "positions_angstrom": [[10.264, 2.8, 5.638], [2.263, 7.018, 7.182], [5.794, 5.08, 12.493], [5.927, 9.174, 12.329], [0.5, 8.713, 11.217], [3.798, 2.827, 8.427], [10.419, 5.594, 7.677], [8.931, 3.667, 6.146], [3.517, 6.931, 6.179], [5.537, 6.171, 11.35], [5.781, 2.044, 10.007], [4.129, 2.219, 9.881], [0.848, 2.71, 12.022], [3.933, 0.581, 9.984], [2.628, 7.058, 8.762], [5.298, 7.05, 8.003], [6.586, 6.3, 8.595], [7.015, 9.496, 13.465], [7.691, 7.498, 8.66], [9.221, 6.92, 10.825], [1.378, 5.684, 6.999], [8.038, 8.72, 14.416], [2.964, 9.537, 12.424], [9.212, 2.629, 10.196], [9.217, 9.267, 9.498], [4.754, 1.205, 6.485], [3.985, 2.627, 6.822], [6.302, 10.058, 11.029], [9.815, 7.602, 18.576], [5.816, 10.239, 8.456], [1.142, 0.468, 6.268], [4.501, 9.601, 12.932], [9.658, 3.0, 8.708], [2.434, 10.355, 18.95], [2.437, 2.69, 6.274], [3.293, 2.872, 11.086], [10.167, 6.987, 8.454], [0.158, 7.145, 11.568], [4.694, 4.428, 14.778], [3.024, 8.543, 11.109], [7.506, 3.908, 5.36], [1.441, 6.372, 10.968], [5.573, 0.403, 9.896], [3.308, 9.922, 7.578], [0.116, 0.642, 10.786], [5.055, 7.336, 6.415], [0.158, 9.779, 10.015], [9.061, 7.67, 9.39], [6.422, 5.727, 10.081], [8.963, 1.638, 12.602], [5.957, 7.624, 11.896], [6.034, 4.292, 13.85], [1.452, 8.335, 6.674], [1.031, 9.946, 8.674], [2.779, 7.082, 10.384], [0.742, 5.309, 17.584], [5.306, 8.948, 6.192], [4.009, 6.153, 10.854], [6.595, 2.781, 13.62], [5.923, 6.235, 5.55], [10.247, 4.506, 8.86], [1.723, 9.815, 7.252], [6.281, 4.722, 6.121], [6.855, 5.044, 7.61], [4.933, 3.802, 6.193], [8.547, 2.899, 7.529], [9.44, 5.187, 6.456], [0.447, 2.175, 8.123], [0.943, 2.064, 6.553], [4.836, 10.209, 7.15], [2.37, 2.18, 12.255], [10.023, 1.961, 11.436], [8.005, 2.427, 20.061], [2.42, 6.558, 20.468], [0.721, 6.413, 24.566], [0.715, 8.855, 24.628], [9.47, 2.467, 24.205], [2.466, 6.462, 22.608], [4.216, 6.412, 24.565], [2.467, 1.215, 22.624], [2.466, 7.708, 24.197], [4.342, 4.091, 19.225], [3.942, 9.427, 17.058], [9.467, 9.187, 22.815], [5.255, 5.928, 18.686], [5.969, 2.467, 24.206], [4.246, 0.311, 21.002], [6.071, 1.126, 20.507], [8.965, 2.339, 15.329], [2.386, 1.169, 20.538], [5.964, 6.466, 22.607], [2.479, 4.815, 19.35], [0.72, 5.05, 23.09], [2.467, 3.933, 22.808], [7.718, 8.855, 24.63], [0.718, 3.612, 24.624], [7.763, 0.121, 21.021], [9.467, 7.711, 24.198], [0.765, 2.459, 20.56], [7.853, 6.416, 17.159], [2.264, 7.532, 18.589], [5.396, 7.123, 16.429], [0.691, 10.298, 16.799], [0.621, 3.99, 19.204], [4.217, 10.302, 23.106], [4.187, 4.098, 17.098], [9.47, 6.463, 22.611], [0.077, 1.77, 16.325], [7.719, 10.303, 23.108], [5.969, 3.938, 22.811], [7.719, 1.17, 24.583], [2.468, 2.465, 24.206], [0.717, 10.302, 23.107], [9.471, 3.933, 22.806], [7.721, 5.049, 23.087], [0.721, 1.168, 24.582], [4.216, 8.853, 24.626], [9.52, 1.097, 20.4], [4.219, 1.167, 24.581], [2.471, 0.565, 12.2], [9.733, 5.36, 15.422], [0.813, 0.825, 14.57], [0.79, 10.423, 20.93], [5.969, 9.191, 22.818], [7.721, 3.612, 24.621], [5.968, 1.219, 22.624], [5.967, 7.709, 24.197], [4.262, 5.349, 20.987], [9.494, 6.74, 20.458], [0.433, 7.81, 16.046], [4.217, 5.049, 23.089], [2.466, 9.188, 22.815], [4.184, 7.815, 20.236], [9.468, 1.214, 22.625], [0.628, 5.315, 20.926], [7.716, 6.415, 24.561], [10.286, 2.467, 18.154], [4.191, 7.777, 18.144], [7.785, 7.649, 20.703], [7.307, 5.129, 20.816], [4.217, 3.61, 24.622], [5.957, 5.142, 16.636], [0.703, 9.148, 19.012], [5.991, 6.849, 20.52], [3.933, 1.511, 16.09], [0.722, 7.849, 20.652], [3.203, 2.238, 18.944], [9.517, 9.337, 14.208], [9.634, 10.311, 18.977], [8.366, 2.782, 13.762], [7.988, 7.155, 14.036], [9.245, 4.921, 19.217], [2.942, 2.72, 13.686], [9.137, 5.831, 13.878], [5.445, 2.954, 20.35], [7.638, 9.002, 15.989], [6.719, 3.916, 18.074], [5.536, 0.707, 18.532], [8.838, 4.34, 13.016], [7.052, 4.911, 14.963], [3.892, 0.624, 17.801], [10.473, 6.684, 13.094], [6.921, 7.903, 17.121], [6.191, 8.396, 18.627], [0.734, 9.537, 14.943], [2.076, 8.964, 13.688], [3.311, 3.146, 15.503], [7.713, 4.031, 19.49], [10.038, 6.463, 16.945], [1.585, 3.12, 16.108]]}, "run_times": ["melt and quench of 2 cells with the learned potential PET-MAD, 64 runs (170 atoms): 2,487 to 5,472 s each on 4 vCPUs (AMD EPYC, Intel Xeon).", "r²SCAN relaxation, 128 runs (170 atoms): 121 to 1,749 s each on 16 vCPUs (AMD EPYC, Intel Xeon).", "HSE06 single point, 4 runs (170 atoms): 461 to 986 s each on 16 vCPUs (AMD EPYC, Intel Xeon)."]}